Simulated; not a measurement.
{"formula": "Sc2Pd3Si4", "space_group": "Cmce", "property": "plasma frequency and Fermi velocity", "method": {"name": "r²SCAN", "program": "The DFT code and BoltzTraP2 26.3.1", "known_error": "In our tests on 28 metals, its plasma frequencies missed the measured ones by 13% in the median and were mostly too high, most of all in the magnets Fe and FeSn, at 1.7 and 2.6 times the measured."}, "notes": ["BoltzTraP2 interpolated the bands from 2380 irreducible k-points. The sums over the Fermi surface are at 300 K, without spin–orbit coupling. The plasma frequency is Drude's, unscreened. All electrons are taken to have one mean free path λ, which isn't calculated. Correlations that make electrons heavier are left out."], "structure": {"cell": {"a": 5.457, "b": 14.5, "c": 7.065}, "sites": [["Sc", "8f", 0, 0.1003, 0.4043], ["Pd", "4a", 0, 0, 0], ["Pd", "8e", 0.25, 0.2671, 0.25], ["Si", "8e", 0.25, 0.4351, 0.25], ["Si", "8f", 0, 0.1747, 0.025]], "relaxed_in": "r²SCAN", "starting_structure": "a calculated one from the Alexandria database"}, "values": {"plasma_frequency_eV": 2.83, "rms_fermi_velocity_1e5_m_per_s": 3.33, "resistivity_times_mean_free_path_1e-16_ohm_m2": 22.4, "lowest_plasma_frequency_eV": 2.73, "highest_plasma_frequency_eV": 2.88, "resistivity_times_mean_free_path_along_best_axis_1e-16_ohm_m2": 21.8, "resistivity_times_mean_free_path_along_worst_axis_1e-16_ohm_m2": 23.4}, "ground_state": {"method": "r²SCAN", "program": "dft", "energy_above_hull_meV_per_atom": 72, "magnetic_order": "none"}, "notes_on_the_results": {"notes": ["The plasma frequency is 2.88 eV along c, 2.87 along b and 2.73 along a, with a root mean square of 2.83. On their own k-mesh, these sums have 0.43 states per eV and atom at the Fermi level.", "The resistivity times λ is 21.8 × 10⁻¹⁶ Ω m² along a, 22.0 along c and 23.4 along b, with a harmonic mean of 22.4."]}, "run_times": {"this_property": ["r²SCAN single point with band energies, 11 runs (18 atoms, 160 k-points): from 13 s (bands at 136 k-points) to 53 s (bands at 793 k-points) on 16 vCPUs, summing to 5.5 min.", "BoltzTraP2, band interpolation and Boltzmann transport, 5 runs (18 atoms, 8 bands): from 5 s (70 irreducible k-points) to 46 s (2,380 irreducible k-points) on 4 vCPUs (AMD EPYC), summing to 74 s.", "Together these used 92 vCPU-minutes."]}}